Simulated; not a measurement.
{"series": "Pairs of H in oxygen vacancies in amorphous In–Zn oxide (In:Zn = 1:2)", "what_changes": "the site, named by the metals about the O that was taken out", "about": "These values are gathered from the members' own records, and the series may have further members that aren't given here. A pair of members is compared in the methods that have both. The methods disagree on it if two put it in opposite orders, each by more than any stated margin, and it's otherwise too close to tell if one is within that margin. Signs are counted likewise. A percentage is null where the mean size is within the margin. Agreement between methods doesn't show that they're right.", "quantities": [{"quantity": "the level (+2/0) from the conduction edge, in eV"}, {"quantity": "the level (+2/0) from the conduction edge once each charge has made the most downhill of its lowest few hops, if any, in eV"}, {"quantity": "the formation energy at charge +2, in eV"}, {"quantity": "the formation energy at charge 0, in eV"}, {"quantity": "the energy of filling the same site's vacancy from H₂, from charge 0 to 0, for each H and with electrons at the conduction edge, in eV", "methods_and_checks": ["Plane-wave PAW DFT, in periodic amorphous cells of about 72 metal atoms that a learned potential quenched and r²SCAN relaxed. r²SCAN found the structures, and the hybrids are single points there. DD-PBE0 has 1/ε∞ of exact exchange, and HISS is a double range-separated hybrid. \"HSE06, relaxed\" is no single point, but has each structure converged again in HSE06. At each charge DFT relaxed starting structures about the site, and for a full shell that stayed there a learned potential proposed more. The lowest form at the site was taken, which needn't be the lowest in the cell. Where hops were searched, it then settled, step by step, into any lower minimum that it reaches with its electrons kept, either over less than 0.2 eV or, if that minimum is no hop away, by a way no higher than its lowest hop. Values are for the settled form unless they say otherwise. At charge 0 only forms with both H on metals were searched, and others may lie lower. At +2, which was searched less widely, the pair is H₂, or one H on metal with a hydroxyl near it. A formation energy has the Fermi level at the conduction edge, counts O from ½O₂ and H from ½H₂ at rest, and has Kumagai and Oba's correction for a charge's images. A level (q/q′) is the Fermi level at which those charges tie. Levels are counted from the same method's conduction edge in the perfect cell, with its atoms at rest, so a negative one is in the gap and a positive one in the band. A site that has no such form, as one that traps nothing, has no value. From each method's conduction edge, 29 levels lay on average 0.57 eV higher in r²SCAN than in the RPA with G₀W₀'s edge, and 0.40 higher in HSE06 (19 and 14% of G₀W₀'s gap). DD-PBE0's and HISS's differed from the RPA's by 2 and 5% of it (root mean squares), though their gaps are 17% wider. In a larger sample r²SCAN's offset from the RPA was about 60% greater in Ga₂O₃ than in In-rich films, and HSE06's 35% (from seven and eight levels), so both probably understate a fall in levels with Ga. Shallow forms may ionise in a larger cell, and are commonest in films with little Ga. We found no measured thermodynamic level or formation energy of this defect in an amorphous film, so those and their trends with composition are unchecked. HSE06's gap of amorphous InGaZnO₄ is 21% under measured ones, and DD-PBE0's and HISS's are 8 to 9% over."], "members": [{"member": "cell 1, site 154 (In2Zn2)", "note": "The bare vacancy is shallow in r²SCAN.", "r²SCAN": 0.41}, {"member": "cell 2, site 96 (In2Zn2)", "r²SCAN": 0.32, "HSE06": 0.31, "DD-PBE0": 0.31, "HISS": 0.09, "HSE06, relaxed": 0.31}, {"member": "cell 4, site 146 (In2Zn)", "r²SCAN": 0.27, "HSE06": 0.35, "DD-PBE0": 0.35, "HISS": 0.29}, {"member": "cell 5, site 74 (InZn3)", "note": "The bare vacancy is shallow in r²SCAN.", "r²SCAN": 0.34, "HSE06": 0.37, "HISS": 0.23, "HSE06, relaxed": 0.37}, {"member": "cell 6, site 146 (In2Zn2)", "r²SCAN": 0.34, "HSE06": 0.39, "DD-PBE0": 0.38, "HISS": 0.31, "HSE06, relaxed": 0.39}]}, {"quantity": "the energy of filling the same site's vacancy from H₂, from charge +2 to 0, for each H and with electrons at the conduction edge, in eV", "methods_and_checks": ["Plane-wave PAW DFT, in periodic amorphous cells of about 72 metal atoms that a learned potential quenched and r²SCAN relaxed. r²SCAN found the structures, and the hybrids are single points there. DD-PBE0 has 1/ε∞ of exact exchange, and HISS is a double range-separated hybrid. \"HSE06, relaxed\" is no single point, but has each structure converged again in HSE06. At each charge DFT relaxed starting structures about the site, and for a full shell that stayed there a learned potential proposed more. The lowest form at the site was taken, which needn't be the lowest in the cell. Where hops were searched, it then settled, step by step, into any lower minimum that it reaches with its electrons kept, either over less than 0.2 eV or, if that minimum is no hop away, by a way no higher than its lowest hop. Values are for the settled form unless they say otherwise. At charge 0 only forms with both H on metals were searched, and others may lie lower. At +2, which was searched less widely, the pair is H₂, or one H on metal with a hydroxyl near it. A formation energy has the Fermi level at the conduction edge, counts O from ½O₂ and H from ½H₂ at rest, and has Kumagai and Oba's correction for a charge's images. A level (q/q′) is the Fermi level at which those charges tie. Levels are counted from the same method's conduction edge in the perfect cell, with its atoms at rest, so a negative one is in the gap and a positive one in the band. A site that has no such form, as one that traps nothing, has no value. From each method's conduction edge, 29 levels lay on average 0.57 eV higher in r²SCAN than in the RPA with G₀W₀'s edge, and 0.40 higher in HSE06 (19 and 14% of G₀W₀'s gap). DD-PBE0's and HISS's differed from the RPA's by 2 and 5% of it (root mean squares), though their gaps are 17% wider. In a larger sample r²SCAN's offset from the RPA was about 60% greater in Ga₂O₃ than in In-rich films, and HSE06's 35% (from seven and eight levels), so both probably understate a fall in levels with Ga. Shallow forms may ionise in a larger cell, and are commonest in films with little Ga. We found no measured thermodynamic level or formation energy of this defect in an amorphous film, so those and their trends with composition are unchecked. HSE06's gap of amorphous InGaZnO₄ is 21% under measured ones, and DD-PBE0's and HISS's are 8 to 9% over."], "members": [{"member": "cell 1, site 154 (In2Zn2)", "r²SCAN": 0.82, "HSE06": 0.72, "DD-PBE0": 0.42, "HISS": 0.34, "HSE06, relaxed": 0.67}, {"member": "cell 2, site 96 (In2Zn2)", "r²SCAN": -0.51, "HSE06": -0.68, "DD-PBE0": -0.99, "HISS": -1.19, "HSE06, relaxed": -0.69}, {"member": "cell 4, site 146 (In2Zn)", "r²SCAN": -0.05, "HSE06": -0.17, "DD-PBE0": -0.48, "HISS": -0.53, "HSE06, relaxed": -0.21}, {"member": "cell 5, site 74 (InZn3)", "r²SCAN": 0.72, "HSE06": 0.53, "DD-PBE0": 0.22, "HISS": 0.0, "HSE06, relaxed": 0.49}, {"member": "cell 6, site 146 (In2Zn2)", "r²SCAN": 0.85, "HSE06": 0.63, "DD-PBE0": 0.32, "HISS": 0.17, "HSE06, relaxed": 0.61}], "agreement": {"margin": 0.05, "all methods": {"on_each_member's_sign": {"agree": 3, "disagree": 0, "too_close_to_tell": 2}, "on_each_pair's_order": {"agree": 9, "disagree": 0, "too_close_to_tell": 1}}, "HSE06 against r²SCAN": {"on_each_member's_sign": {"agree": 4, "disagree": 0, "too_close_to_tell": 1}, "on_each_pair's_order": {"agree": 9, "disagree": 0, "too_close_to_tell": 1}, "mean_difference": -0.16, "mean_absolute_difference_as_percent_of_the_mean_size": 27.1, "mean_absolute_difference_in_changes_between_members_as_percent_of_their_mean_size": 8.6}, "DD-PBE0 against r²SCAN": {"on_each_member's_sign": {"agree": 4, "disagree": 0, "too_close_to_tell": 1}, "on_each_pair's_order": {"agree": 9, "disagree": 0, "too_close_to_tell": 1}, "mean_difference": -0.468, "mean_absolute_difference_as_percent_of_the_mean_size": 79.3, "mean_absolute_difference_in_changes_between_members_as_percent_of_their_mean_size": 9.2}, "HISS against r²SCAN": {"on_each_member's_sign": {"agree": 3, "disagree": 0, "too_close_to_tell": 2}, "on_each_pair's_order": {"agree": 9, "disagree": 0, "too_close_to_tell": 1}, "mean_difference": -0.608, "mean_absolute_difference_as_percent_of_the_mean_size": 103.1, "mean_absolute_difference_in_changes_between_members_as_percent_of_their_mean_size": 18.9}, "HSE06, relaxed against r²SCAN": {"on_each_member's_sign": {"agree": 4, "disagree": 0, "too_close_to_tell": 1}, "on_each_pair's_order": {"agree": 9, "disagree": 0, "too_close_to_tell": 1}, "mean_difference": -0.192, "mean_absolute_difference_as_percent_of_the_mean_size": 32.5, "mean_absolute_difference_in_changes_between_members_as_percent_of_their_mean_size": 7.0}}}, {"quantity": "the barrier of the lowest hop found at charge 0 (H moves among the metals), in eV", "methods_and_checks": ["Plane-wave PAW DFT, in periodic amorphous cells of about 72 metal atoms that a learned potential quenched and r²SCAN relaxed. r²SCAN found the structures, and the hybrids are single points there. DD-PBE0 has 1/ε∞ of exact exchange, and HISS is a double range-separated hybrid. \"HSE06, relaxed\" is no single point, but has each structure converged again in HSE06. At each charge DFT relaxed starting structures about the site, and for a full shell that stayed there a learned potential proposed more. The lowest form at the site was taken, which needn't be the lowest in the cell. Where hops were searched, it then settled, step by step, into any lower minimum that it reaches with its electrons kept, either over less than 0.2 eV or, if that minimum is no hop away, by a way no higher than its lowest hop. Values are for the settled form unless they say otherwise. At charge 0 only forms with both H on metals were searched, and others may lie lower. At +2, which was searched less widely, the pair is H₂, or one H on metal with a hydroxyl near it. A hop moves an O or H by over 1.5 Å to another site, or changes what an H is bonded to. It keeps any trapped electrons at every minimum and saddle on its way, and in r²SCAN has a barrier back of at least 0.15 eV. Its barrier is r²SCAN's highest saddle over the start, with no zero-point energy or correction for images. Where it has several, those within 0.1 eV of that one were tested too, and some lower ones, as where its prefactor is large. Its rate adds the waiting time over any of them that lengthens the wait by a quarter or more in some method. An untested one may still be the slowest. A rate is along that one way, and counts no time in any minimum but the start. A hop's end may fall further. A single hop may be undone, so these aren't the activation energies of diffusion. A hop is a site's lowest of its sort in r²SCAN, even where the defect would sooner ionise. A site has no value where none of that sort was converged, and may have none where its search suggests a lower one, so those that have one needn't be typical. Nor has it one in a method in which the hop is shallow, with a filled level at its start or a counted saddle over the conduction edge or within 0.3 eV of it. Against the RPA at the same structures, 36 barriers of defects with H were on average 12% lower in r²SCAN, and 7 to 8% in HSE06 and DD-PBE0, while HISS's scattered by 12%. For 24 of bare vacancies, the root mean square difference was 5% in HSE06 and DD-PBE0, 10% in r²SCAN and 14% in HISS. Converged again in cells eight times as large, in r²SCAN at the lower cutoff, 61 barriers moved by 0.10 eV (root mean square; 12% of their mean), and most where the defect rearranges the film widely. Nine more had saddles whose filled level lay over r²SCAN's conduction edge or within 0.3 eV of it, and at least four of those ionised. Even with their electrons kept at the defect, the nine fell by 25% on average (17% in HSE06 at those structures), and two by over 75%. We found no measured barrier or rate that is known to be this defect's, so these values are unchecked. Models of films' anneals and transistors' drift that were built on like calculations have missed their tests against measurements."], "members": [{"member": "cell 1, site 154 (In2Zn2)", "r²SCAN": 0.35, "HSE06": 0.5, "DD-PBE0": 0.49, "HISS": 0.65, "HSE06, relaxed": 0.52}, {"member": "cell 2, site 96 (In2Zn2)", "note": "Its own metals are In4.", "r²SCAN": 1.08, "HSE06": 1.21, "DD-PBE0": 1.21, "HISS": 1.24, "HSE06, relaxed": 1.2}, {"member": "cell 3, site 97 (In2Zn2)", "note": "Its defect led to a lower form of the cell.", "r²SCAN": 0.97, "HSE06": 0.96, "DD-PBE0": 0.96, "HISS": 1.12, "HSE06, relaxed": 0.97}, {"member": "cell 4, site 146 (In2Zn)", "r²SCAN": 0.57, "HSE06": 0.51, "DD-PBE0": 0.51, "HISS": 0.55, "HSE06, relaxed": 0.51}, {"member": "cell 5, site 74 (InZn3)", "HSE06": 0.69, "DD-PBE0": 0.69, "HISS": 0.79, "HSE06, relaxed": 0.69}, {"member": "cell 6, site 146 (In2Zn2)", "r²SCAN": 0.27, "HSE06": 0.29, "DD-PBE0": 0.29, "HISS": 0.34, "HSE06, relaxed": 0.29}]}, {"quantity": "the barrier of the lowest hop found at charge 0 (from two H on metals to H₂), in eV", "methods_and_checks": ["Plane-wave PAW DFT, in periodic amorphous cells of about 72 metal atoms that a learned potential quenched and r²SCAN relaxed. r²SCAN found the structures, and the hybrids are single points there. DD-PBE0 has 1/ε∞ of exact exchange, and HISS is a double range-separated hybrid. \"HSE06, relaxed\" is no single point, but has each structure converged again in HSE06. At each charge DFT relaxed starting structures about the site, and for a full shell that stayed there a learned potential proposed more. The lowest form at the site was taken, which needn't be the lowest in the cell. Where hops were searched, it then settled, step by step, into any lower minimum that it reaches with its electrons kept, either over less than 0.2 eV or, if that minimum is no hop away, by a way no higher than its lowest hop. Values are for the settled form unless they say otherwise. At charge 0 only forms with both H on metals were searched, and others may lie lower. At +2, which was searched less widely, the pair is H₂, or one H on metal with a hydroxyl near it. A hop moves an O or H by over 1.5 Å to another site, or changes what an H is bonded to. It keeps any trapped electrons at every minimum and saddle on its way, and in r²SCAN has a barrier back of at least 0.15 eV. Its barrier is r²SCAN's highest saddle over the start, with no zero-point energy or correction for images. Where it has several, those within 0.1 eV of that one were tested too, and some lower ones, as where its prefactor is large. Its rate adds the waiting time over any of them that lengthens the wait by a quarter or more in some method. An untested one may still be the slowest. A rate is along that one way, and counts no time in any minimum but the start. A hop's end may fall further. A single hop may be undone, so these aren't the activation energies of diffusion. A hop is a site's lowest of its sort in r²SCAN, even where the defect would sooner ionise. A site has no value where none of that sort was converged, and may have none where its search suggests a lower one, so those that have one needn't be typical. Nor has it one in a method in which the hop is shallow, with a filled level at its start or a counted saddle over the conduction edge or within 0.3 eV of it. Against the RPA at the same structures, 36 barriers of defects with H were on average 12% lower in r²SCAN, and 7 to 8% in HSE06 and DD-PBE0, while HISS's scattered by 12%. For 24 of bare vacancies, the root mean square difference was 5% in HSE06 and DD-PBE0, 10% in r²SCAN and 14% in HISS. Converged again in cells eight times as large, in r²SCAN at the lower cutoff, 61 barriers moved by 0.10 eV (root mean square; 12% of their mean), and most where the defect rearranges the film widely. Nine more had saddles whose filled level lay over r²SCAN's conduction edge or within 0.3 eV of it, and at least four of those ionised. Even with their electrons kept at the defect, the nine fell by 25% on average (17% in HSE06 at those structures), and two by over 75%. We found no measured barrier or rate that is known to be this defect's, so these values are unchecked. Models of films' anneals and transistors' drift that were built on like calculations have missed their tests against measurements."], "members": [{"member": "cell 1, site 154 (In2Zn2)", "HSE06": 0.92, "DD-PBE0": 0.93, "HISS": 1.12, "HSE06, relaxed": 0.93}, {"member": "cell 2, site 96 (In2Zn2)", "note": "Its own metals are In4.", "r²SCAN": 1.51, "HSE06": 1.64, "DD-PBE0": 1.64, "HISS": 1.88, "HSE06, relaxed": 1.63}, {"member": "cell 4, site 146 (In2Zn)", "r²SCAN": 1.09, "HSE06": 1.2, "DD-PBE0": 1.22, "HISS": 1.44, "HSE06, relaxed": 1.2}], "agreement": {"margin": 0.05, "all methods": {"on_each_member's_sign": {"agree": 3, "disagree": 0}, "on_each_pair's_order": {"agree": 3, "disagree": 0}}, "DD-PBE0 against HSE06": {"on_each_member's_sign": {"agree": 3, "disagree": 0}, "on_each_pair's_order": {"agree": 3, "disagree": 0}, "mean_difference": 0.01, "mean_absolute_difference_as_percent_of_the_mean_size": 0.8, "mean_absolute_difference_in_changes_between_members_as_percent_of_their_mean_size": 2.8}, "HISS against HSE06": {"on_each_member's_sign": {"agree": 3, "disagree": 0}, "on_each_pair's_order": {"agree": 3, "disagree": 0}, "mean_difference": 0.227, "mean_absolute_difference_as_percent_of_the_mean_size": 18.1, "mean_absolute_difference_in_changes_between_members_as_percent_of_their_mean_size": 5.6}, "HSE06, relaxed against HSE06": {"on_each_member's_sign": {"agree": 3, "disagree": 0}, "on_each_pair's_order": {"agree": 3, "disagree": 0}, "mean_difference": 0.0, "mean_absolute_difference_as_percent_of_the_mean_size": 0.5, "mean_absolute_difference_in_changes_between_members_as_percent_of_their_mean_size": 2.8}, "r²SCAN against HSE06": {"on_each_member's_sign": {"agree": 2, "disagree": 0}, "on_each_pair's_order": {"agree": 1, "disagree": 0}, "mean_difference": -0.12, "mean_absolute_difference_as_percent_of_the_mean_size": 8.5, "mean_absolute_difference_in_changes_between_members_as_percent_of_their_mean_size": 4.5}}}, {"quantity": "the barrier of the lowest hop found at charge 0 (from two H on metals to one H on metal and a hydroxyl), in eV", "methods_and_checks": ["Plane-wave PAW DFT, in periodic amorphous cells of about 72 metal atoms that a learned potential quenched and r²SCAN relaxed. r²SCAN found the structures, and the hybrids are single points there. DD-PBE0 has 1/ε∞ of exact exchange, and HISS is a double range-separated hybrid. \"HSE06, relaxed\" is no single point, but has each structure converged again in HSE06. At each charge DFT relaxed starting structures about the site, and for a full shell that stayed there a learned potential proposed more. The lowest form at the site was taken, which needn't be the lowest in the cell. Where hops were searched, it then settled, step by step, into any lower minimum that it reaches with its electrons kept, either over less than 0.2 eV or, if that minimum is no hop away, by a way no higher than its lowest hop. Values are for the settled form unless they say otherwise. At charge 0 only forms with both H on metals were searched, and others may lie lower. At +2, which was searched less widely, the pair is H₂, or one H on metal with a hydroxyl near it. A hop moves an O or H by over 1.5 Å to another site, or changes what an H is bonded to. It keeps any trapped electrons at every minimum and saddle on its way, and in r²SCAN has a barrier back of at least 0.15 eV. Its barrier is r²SCAN's highest saddle over the start, with no zero-point energy or correction for images. Where it has several, those within 0.1 eV of that one were tested too, and some lower ones, as where its prefactor is large. Its rate adds the waiting time over any of them that lengthens the wait by a quarter or more in some method. An untested one may still be the slowest. A rate is along that one way, and counts no time in any minimum but the start. A hop's end may fall further. A single hop may be undone, so these aren't the activation energies of diffusion. A hop is a site's lowest of its sort in r²SCAN, even where the defect would sooner ionise. A site has no value where none of that sort was converged, and may have none where its search suggests a lower one, so those that have one needn't be typical. Nor has it one in a method in which the hop is shallow, with a filled level at its start or a counted saddle over the conduction edge or within 0.3 eV of it. Against the RPA at the same structures, 36 barriers of defects with H were on average 12% lower in r²SCAN, and 7 to 8% in HSE06 and DD-PBE0, while HISS's scattered by 12%. For 24 of bare vacancies, the root mean square difference was 5% in HSE06 and DD-PBE0, 10% in r²SCAN and 14% in HISS. Converged again in cells eight times as large, in r²SCAN at the lower cutoff, 61 barriers moved by 0.10 eV (root mean square; 12% of their mean), and most where the defect rearranges the film widely. Nine more had saddles whose filled level lay over r²SCAN's conduction edge or within 0.3 eV of it, and at least four of those ionised. Even with their electrons kept at the defect, the nine fell by 25% on average (17% in HSE06 at those structures), and two by over 75%. We found no measured barrier or rate that is known to be this defect's, so these values are unchecked. Models of films' anneals and transistors' drift that were built on like calculations have missed their tests against measurements."], "members": [{"member": "cell 2, site 96 (In2Zn2)", "note": "Its own metals are In4.", "HSE06": 0.96, "DD-PBE0": 0.97, "HISS": 1.21, "HSE06, relaxed": 0.96}, {"member": "cell 3, site 97 (In2Zn2)", "note": "Its defect led to a lower form of the cell.", "r²SCAN": 1.18, "HSE06": 1.28, "DD-PBE0": 1.29, "HISS": 1.51, "HSE06, relaxed": 1.27}, {"member": "cell 4, site 146 (In2Zn)", "r²SCAN": 0.99, "HSE06": 1.04, "DD-PBE0": 1.05, "HISS": 1.24, "HSE06, relaxed": 1.05}, {"member": "cell 5, site 74 (InZn3)", "HSE06": 0.86, "DD-PBE0": 0.87, "HISS": 1.02, "HSE06, relaxed": 0.86}, {"member": "cell 7, site 140 (InZn3)", "note": "Its defect led to a lower form of the cell.", "r²SCAN": 1.58, "HSE06": 1.69, "DD-PBE0": 1.7, "HISS": 1.95, "HSE06, relaxed": 1.68}], "agreement": {"margin": 0.05, "all methods": {"on_each_member's_sign": {"agree": 5, "disagree": 0}, "on_each_pair's_order": {"agree": 9, "disagree": 0, "too_close_to_tell": 1}}, "DD-PBE0 against HSE06": {"on_each_member's_sign": {"agree": 5, "disagree": 0}, "on_each_pair's_order": {"agree": 10, "disagree": 0}, "mean_difference": 0.01, "mean_absolute_difference_as_percent_of_the_mean_size": 0.9, "mean_absolute_difference_in_changes_between_members_as_percent_of_their_mean_size": 0.0}, "HISS against HSE06": {"on_each_member's_sign": {"agree": 5, "disagree": 0}, "on_each_pair's_order": {"agree": 9, "disagree": 0, "too_close_to_tell": 1}, "mean_difference": 0.22, "mean_absolute_difference_as_percent_of_the_mean_size": 18.9, "mean_absolute_difference_in_changes_between_members_as_percent_of_their_mean_size": 12.6}, "HSE06, relaxed against HSE06": {"on_each_member's_sign": {"agree": 5, "disagree": 0}, "on_each_pair's_order": {"agree": 10, "disagree": 0}, "mean_difference": -0.002, "mean_absolute_difference_as_percent_of_the_mean_size": 0.5, "mean_absolute_difference_in_changes_between_members_as_percent_of_their_mean_size": 2.5}, "r²SCAN against HSE06": {"on_each_member's_sign": {"agree": 3, "disagree": 0}, "on_each_pair's_order": {"agree": 3, "disagree": 0}, "mean_difference": -0.0867, "mean_absolute_difference_as_percent_of_the_mean_size": 6.5, "mean_absolute_difference_in_changes_between_members_as_percent_of_their_mean_size": 9.2}}}]}